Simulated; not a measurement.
{"formula": "Ta2PtSe6", "space_group": "C2/m", "property": "Bader charges", "method": {"name": "r²SCAN+rVV10, with Bader's analysis of the density", "program": "our DFT code", "known_error": "In our tests on over 100 crystals, our DFT code's and VASP's mean charges of an element differed by 0.01 e in the median, and by about 0.3 e at most, in perchlorates, where our DFT code's match a calculation with all the electrons."}, "notes": ["Sites are numbered by element in the order of the structure's list, and are given only where an element's atoms differ by 0.05 e or more.", "A Bader charge is not an oxidation state: in a salt it's usually smaller, and in an alloy it also counts how the atoms share the space.", "Our own script averages the atoms' charges, and gives any maximum of the density on a bond between two like atoms of a non-metal or metalloid to those atoms.", "Electrons between the atoms, as in an electride, count as an atom's unless the density has a maximum there.", "The values leave out spin–orbit coupling."], "caution": "The crystal's structure or ground state is in some doubt; see the notes after the results.", "values": {"mean_charges_e": {"Pt": -0.06, "Ta": 1.82, "Se": -0.6}, "charges_of_unlike_sites_e": {"Se1": -0.53, "Se2": -0.54, "Se3": -0.72}, "mean_basin_volumes_Å3": {"Pt": 20.6, "Ta": 13.0, "Se": 25.7}}, "structure": {"cell": {"a": 12.626, "b": 3.389, "c": 10.492, "beta": 116.66}, "sites": [["Pt", "2a", 0, 0, 0], ["Ta", "4i", 0.3205, 0, 0.71], ["Se", "4i", 0.0073, 0, 0.2382], ["Se", "4i", 0.2171, 0, 0.1262], ["Se", "4i", 0.3391, 0, 0.4594]], "relaxed_in": "r²SCAN+rVV10", "starting_structure": "a calculated one, made by putting other elements into a structure from the Materials Project or the Crystallography Open Database and relaxing it with the learned potential PET-OMat"}, "ground_state": {"method": "r²SCAN+rVV10", "program": "our DFT code", "energy_above_hull_meV_per_atom": 0, "magnetic_order": "none"}, "notes_on_the_results": {"notes": ["The remaining notes are on the crystal's structure and ground state.", "The crystal's relaxation moved far from the starting structure."]}, "run_times": {"this_property": ["Our DFT code, r²SCAN+rVV10 single point with Bader charges (9 atoms, 432 k-points): 26 s on 16 vCPUs (AMD EPYC)."]}}